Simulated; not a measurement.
{"material": "amorphous Hf₉₀La₅Ta₅ oxide", "nominal_atomic_percent": {"Hf": 30.0, "La": 1.67, "O": 66.67, "Ta": 1.67}, "how_its_cells_were_made": "The learned potential PET-MAD-S 1.6 cooled 6 melts of about 100 atoms (starting temperature 4200 to 4400 K) at 92 to 97 K/ps, with its pressure corrected to DFT's, to 45% of their starting temperature, and then to 300 K in a few ps. VASP, in r²SCAN+rVV10 without spin, then relaxed each glass's atoms and volume at 0 K. Springs kept the hot anions from pairing. So fast a quench leaves more disorder than a real glass has, and the composition may really crystallise or unmix.", "cell": "Number 3 of 6. One cell's values scatter about the glass's.", "atoms_in_the_cell": {"Hf": 29, "La": 2, "O": 66, "Ta": 2}, "structure": {"method": "A learned potential's quench, last relaxed in r²SCAN+rVV10 by our DFT code.", "cubic_cell_side_angstrom": 10.783, "positions_angstrom": {"Hf": [[5.59, 4.41, 1.44], [1.43, 7.71, 5.99], [8.04, 7.19, 8.86], [1.74, 0.07, 6.07], [5.41, 4.5, 8.38], [5.27, 2.05, 3.9], [8.2, 4.05, 9.86], [7.81, 10.67, 10.11], [10.6, 1.78, 7.85], [3.17, 3.25, 6.63], [6.19, 9.7, 2.78], [4.31, 7.56, 8.45], [10.24, 9.86, 1.51], [4.16, 7.71, 1.15], [6.0, 5.36, 4.61], [0.33, 7.07, 3.02], [8.14, 3.49, 6.05], [5.03, 1.41, 0.45], [0.69, 7.67, 10.25], [2.93, 5.28, 3.56], [2.6, 4.96, 10.76], [2.43, 10.57, 2.81], [9.45, 9.45, 7.46], [4.57, 8.29, 5.35], [8.18, 1.7, 1.87], [8.43, 7.49, 5.01], [8.07, 7.22, 1.68], [0.27, 2.1, 0.28], [8.65, 0.55, 4.89]], "La": [[5.54, 0.5, 7.28], [0.46, 2.91, 3.58]], "O": [[9.74, 2.97, 1.64], [4.79, 4.75, 6.41], [3.93, 5.6, 1.52], [3.98, 9.21, 2.38], [0.83, 5.65, 9.84], [7.01, 0.86, 3.61], [1.98, 6.92, 4.24], [2.22, 7.01, 0.72], [9.45, 0.34, 2.97], [2.69, 9.37, 5.06], [9.46, 0.65, 0.45], [6.29, 4.55, 10.33], [7.88, 8.72, 3.28], [3.84, 5.61, 9.27], [0.58, 6.18, 6.92], [7.62, 9.22, 8.7], [5.94, 0.62, 9.55], [3.44, 0.21, 10.73], [6.39, 7.35, 5.19], [4.57, 3.95, 3.38], [6.75, 5.57, 2.62], [8.43, 9.12, 0.6], [6.54, 3.36, 4.82], [6.29, 2.62, 1.98], [4.59, 8.42, 10.21], [1.59, 1.92, 6.79], [9.18, 2.59, 4.51], [6.67, 0.17, 1.18], [6.11, 7.92, 1.63], [10.09, 3.52, 6.9], [6.15, 6.55, 8.36], [10.34, 0.51, 6.19], [4.4, 6.58, 4.06], [1.11, 5.17, 2.66], [0.83, 9.67, 10.72], [7.72, 2.25, 10.66], [7.94, 5.4, 5.43], [1.0, 9.13, 2.71], [9.24, 0.4, 8.57], [1.73, 0.95, 4.24], [8.35, 9.56, 5.75], [10.14, 3.13, 9.45], [5.09, 8.95, 7.2], [2.27, 4.0, 4.92], [10.5, 7.9, 4.83], [7.6, 1.48, 6.36], [9.16, 5.42, 8.59], [3.01, 10.72, 7.77], [9.19, 6.47, 3.22], [4.18, 1.76, 5.57], [1.08, 0.83, 1.68], [7.31, 3.72, 8.05], [1.05, 1.08, 9.35], [8.19, 6.15, 10.75], [1.87, 3.98, 8.14], [8.74, 7.5, 7.01], [1.61, 3.42, 0.68], [3.27, 7.23, 6.69], [0.73, 9.32, 7.06], [4.48, 2.75, 8.12], [2.28, 8.38, 9.07], [4.21, 1.01, 2.44], [4.21, 3.23, 0.32], [9.96, 8.14, 9.07], [10.29, 7.68, 1.22], [5.36, 9.97, 4.58]], "Ta": [[0.2, 4.88, 8.12], [2.28, 10.33, 9.48]]}}, "density": {"method": "The volume that VASP's r²SCAN+rVV10 gave after the learned potential's quench.", "known_error": "It was 4% from the measured density (root mean square) in 45 oxide glasses and dense films.", "g_per_cm3": 9.1}, "thermal_conductivity": {"method": "Calculated by the harmonic theory of Allen and Feldman, in r²SCAN+rVV10 without spin, by our plane-wave PAW DFT code. That relaxed the cell's atoms again at its volume, to 0.003 eV/Å, and found its force constants by perturbation theory, at 500 eV and Γ. They were interpolated to 4×4×4 wavevectors, with the long-ranged forces of the Born charges. A mode's diffusivity sums its couplings to the others by the heat flux, and we gave that sum's delta function a Gaussian's standard deviation of 1.1 meV, which is four spacings of the lower half of the modes. The modes have Bose–Einstein statistics, and the structure is frozen at every temperature. Anharmonicity, the long free paths of sound waves, any electrons' heat and a film's interfaces are left out.", "known_error": "It usually reads low, and it failed its check on films. For about 55 bulk oxide glasses at room temperature, it gave a median 0.8 of the measured value, and 0.65 to 1.1 for eight in ten. About a quarter of those were measured as diffusivities, which we multiplied by our own heat capacities. For 19 oxide and nitride films the median was 0.8 too, but that range was 0.5 to 1.6, and it predicted the changes between one laboratory's films no better than assuming none. In–Zn and In–Ga–Zn oxides read 0.45 to 0.75, and no oxide of Hf or Zr could be checked. Other temperatures are nearly unchecked, and the cold values can be much lower still, as Si₃N₄'s was at 100 K.", "at_300_k_w_per_m_k": 0.861, "along_x_y_and_z_at_300_k_w_per_m_k": [0.886, 0.848, 0.849], "by_temperature_w_per_m_k": {"100 K": 0.431, "150 K": 0.591, "200 K": 0.711, "250 K": 0.798, "300 K": 0.861, "400 K": 0.939, "500 K": 0.983, "600 K": 1.01}}, "dielectric_response": {"method": "Perturbation theory in r²SCAN+rVV10 by our DFT code, on a shifted 2×2×2 mesh, with the ions' part from the harmonic modes at Γ. One soft mode can dominate that part in a cell.", "known_error": "These weren't themselves checked against measurements. In 356 oxide cells both constants were a median 2% above those of a method in VASP, whose static constant erred by about 25% against measured oxides. That one was 1.6 to 1.8 times too high for five of nine films with much La or Zr, and only 0.4 to 0.6 of the four highest measured constants, those of Nb₂O₅, SrTa₂O₆, LaLuO₃ and a bismuth borate.", "electronic_dielectric_constant": 4.38, "static_dielectric_constant": 20.4, "mean_born_charges_e": {"Hf": 5.07, "La": 4.42, "O": -2.54, "Ta": 5.8}}, "run_times": ["r²SCAN+rVV10 relaxation, perturbation theory with a field and Allen–Feldman sums in our DFT code (99 atoms): 863 s on 16 vCPUs (AMD EPYC)."]}